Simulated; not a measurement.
{"formula": "HgAlIO6", "space_group": "P-31c", "property": "relaxed structure and formation energy", "method": {"name": "r²SCAN", "program": "our DFT code", "known_error": "On oxides and halides in our tests, it missed measured formation enthalpies by 0.07 eV per atom and volumes by 1% on average. Its competing phases and elements may have used any of our builds. Put on one zero, their energies agreed within 0.13 meV per atom in nine of ten, but about one magnetic run in fifty ended in another state."}, "notes": ["A learned potential took the relaxation's first steps, and DFT finished it. No distortion of lower symmetry was looked for, except any that an order of spins or orbitals brings, so the crystal may be unstable against one.", "The values with spin–orbit coupling rest on a further run, with no atom moved. All the others leave it out. In our tests on six compounds, our DFT code and VASP differed by 0.01 eV per atom on average in the coupling's effect on the formation energy.", "The hull is built from a list of measured and predicted phases of these elements, in the same method. Most of those were relaxed by a learned potential and then loosely by DFT, which in a few left the potential's cell as it was.", "Our list of phases has no other structure of this formula, so none was compared.", "The gap in r²SCAN is typically 20 to 30% too narrow, by our tests."], "structure": {"cell": {"a": 5.034, "c": 9.968}, "sites": [["Hg", "2b", 0, 0, 0], ["Al", "2c", "1/3", "2/3", 0.25], ["I", "2d", "2/3", "1/3", 0.25], ["O", "12i", 0.0031, 0.377, 0.6453]], "relaxed_in": "r²SCAN", "before_relaxation": {"source": "a guess, made by putting other elements into another crystal's structure, and relaxing or resizing it with learned potentials", "space_group": "P-31c", "cell": {"a": 5.05, "c": 9.981}, "sites": [["Hg", "2b", 0, 0, 0], ["Al", "2c", "1/3", "2/3", 0.25], ["I", "2d", "2/3", "1/3", 0.25], ["O", "12i", 0.0011, 0.3756, 0.6448]]}}, "values": {"formation_energy_eV_per_atom": -1.162, "energy_above_hull_meV_per_atom": 0, "cohesive_energy_eV_per_atom": 3.65, "band_gap_eV": 1.51, "gap_is_direct": false, "least_direct_gap_eV": 1.59, "density_g_per_cm3": 6.84, "volume_Å3_per_atom": 12.15, "magnetic_order": "none", "formation_energy_with_spin_orbit_eV_per_atom": -1.146, "band_gap_with_spin_orbit_eV": 1.45, "least_direct_gap_with_spin_orbit_eV": 1.52, "dimensions_of_bonding": 3, "is_polar": false, "nearest_neighbours_Å": {"I–O": 1.88, "Al–O": 1.91, "Hg–O": 2.38}, "neighbours": {"Hg": "6 O at 2.38 Å [HgO₆ octahedron, angles 87 to 93°]", "Al": "6 O at 1.91 Å [AlO₆ octahedron, angles 79 to 96°]", "I": "6 O at 1.88 Å [IO₆ octahedron, angles 80 to 96°]", "O": "1 I at 1.88 Å, 1 Al at 1.91 Å (I–O–Al 100°) and 1 Hg at 2.38 Å"}, "shortest_distances_of_other_pairs_Å": {"Hg–Al": 3.83}, "lowest_mixture_of_other_formulas": [{"formula": "Hg(IO3)2", "space_group": "P2_1", "share_of_atoms": 0.5, "formation_energy_eV_per_atom": -0.34, "structure_is_from": "the Materials Project"}, {"formula": "Al2O3", "space_group": "R-3c", "share_of_atoms": 0.278, "formation_energy_eV_per_atom": -3.308, "structure_is_from": "the Materials Project"}, {"formula": "O2", "space_group": "C2/m", "share_of_atoms": 0.111, "formation_energy_eV_per_atom": -0.028, "structure_is_from": "the Materials Project"}, {"formula": "HgO", "space_group": "Pnma", "share_of_atoms": 0.111, "formation_energy_eV_per_atom": -0.403, "structure_is_from": "the Materials Project"}], "energy_above_that_mixture_meV_per_atom": -25}, "notes_on_the_results": {"notes": ["Through its 6 O, Hg shares corners with 6 Al and 6 I. Through its 6 O, Al shares edges with 3 I, and corners with 6 Hg. Through its 6 O, I shares edges with 3 Al, and corners with 6 Hg.", "The formation energy is relative to solid Hg, fcc Al, solid I₂ and O₂ molecules.", "The relaxed crystal is itself among the listed phases, one built by analogy with a form of CdAlIO₆.", "No moments survive from a start with parallel spins.", "The band gap is indirect, from M to Γ. The least direct gap lies at Γ."]}, "run_times": {"relaxation_and_ground_state": ["The learned potential PET-MAD, first guess at the structure, which DFT may not use (18 atoms): 17 s on 4 vCPUs (AMD EPYC).", "Our DFT code, r²SCAN single point, 3 runs (18 atoms): from 7 s (32 k-points) to 22 s (48 k-points, spin-polarised) on 4 vCPUs (Intel Xeon), summing to 47 s.", "Our DFT code, r²SCAN relaxation (18 atoms, 48 k-points, 6 steps): 22 s on 4 vCPUs (Intel Xeon).", "Our DFT code, r²SCAN single point with band energies, 2 runs (18 atoms, 48 k-points): 14 s (bands at 51 k-points) and 14 s (bands at 21 k-points) on 4 vCPUs (Intel Xeon).", "Our DFT code, r²SCAN+SOC single point with band energies (18 atoms, 32 k-points, bands at 10 k-points): 9 s on 16 vCPUs (Intel Xeon).", "Together these used 10 vCPU-minutes."]}}